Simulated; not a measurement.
{"formula": "EuGdSe2", "space_group": "R-3m", "property": "optical response and colour of a metal", "method": {"name": "r²SCAN+rVV10", "program": "dft", "known_error": "In our tests on 21 metals, its reflectance near 633 nm missed the measured one by 4 percentage points in the median, but by 19 to 28 in copper, TiN and AuAl₂, and in an earlier test by 38 in VN."}, "notes": ["The spectrum is that of independent particles, without local fields or spin–orbit coupling. The free electrons' damping isn't calculated, but taken as 0.1 eV. The transitions between bands are smeared by 0.1 eV, and their lifetimes, which would smooth peaks and dips, are left out.", "A reflectance is a flat surface's at normal incidence, and the colour is that of its mirror reflection in daylight. They and ε are means over polarisations. The film is free-standing and has that mean ε, and the sunlight is AM1.5G. The sphere is far smaller than the wavelength, and a value for a range is a mean over photon energy. The dip is the lowest clear local minimum from 390 to 750 nm, and its place is only rough.", "The lowest plasmon is taken as the first energy at which ε₁ rises through zero with an ε₂ under 2, or under 5 if that zero is sharp. The strongest peak of energy loss can lie far higher. Over 8 eV ε₁ often grazes zero, so the plasmon can be many eV wide, and another zero could have counted. Its energy hasn't been tested against measurement.", "The remaining notes are on the crystal's structure and ground state.", "r²SCAN puts Eu's filled 4f levels too high, which narrows the gap of a compound of divalent Eu or closes it, and its volume can be 5% too small."], "caution": "The crystal's structure or ground state is in some doubt; see the notes after the results.", "values": {"unscreened_plasma_energy_of_free_electrons_eV": 4.05, "least_unscreened_plasma_energy_over_polarisations_eV": 3.35, "polarisation_of_plasmon_and_onset": "across c", "lowest_plasmon_eV": 11.94, "interband_onset_eV": null, "reflectance_percent": {"450 nm": 10, "550 nm": 17, "633 nm": 36, "650 nm": 37}, "permittivity_at_633_nm": {"ε1": -1.1, "ε2": 3.9}, "dip_in_reflectance": {"wavelength_nm": 480, "reflectance_percent": 10}, "interband_ε2": {"0.5 eV": 2.8, "0.75 eV": 11, "1 eV": 11, "1.25 eV": 6.6, "1.5 eV": 5.8, "2 eV": 3.3, "3 eV": 1.5, "5 eV": 6.1}, "plasmonic_quality_−ε1/ε2_at_633_nm": 0.29, "colour_CIELAB": {"L*": 51, "a*": 19, "b*": 21, "C*": 29}, "sunlight_absorbed_by_an_opaque_piece_percent": 58, "daylight_through_a_10_nm_film_percent": 76, "width_of_hyperbolic_range_eV": 0.0, "absorption_of_a_small_sphere_in_water_um2_per_um3": {"400 to 700 nm": 21, "700 to 1350 nm": 20}, "mean_interband_ε2_from_800_to_2500_nm": 8.4}, "structure": {"cell": {"a": 4.159, "c": 20.696}, "sites": [["Eu", "3a", 0, 0, 0], ["Gd", "3b", 0, 0, 0.5], ["Se", "6c", 0, 0, 0.2467]], "relaxed_in": "r²SCAN+rVV10", "starting_structure": "a guess, made by putting other elements into another crystal's structure, and relaxing or resizing it with learned potentials"}, "ground_state": {"method": "r²SCAN+rVV10", "program": "dft", "energy_above_hull_meV_per_atom": 1, "magnetic_order": "ferrimagnetic", "kind_of_order_is_decided_in_this_method": false}, "notes_on_the_results": {"notes": ["The free electrons' plasma energy is 4.05 eV (4.4 across c and 3.4 along c). The plasmon is given for light polarised across c, where the crystal conducts best. That polarisation's ε₁ first rises through zero at 2.14 eV, but with an ε₂ of 2.3 that is too damped to count as a plasmon. With such a loss a zero counts only if its width is under a fifth of its energy, and this one's width is 0.76 eV. The lowest zero that is sharp, or has little loss, is the plasmon at 11.94 eV.", "Up to 8 eV, the mean ε₂ of the transitions between bands has local peaks of 12 at 0.9 eV and 8.1 at 6.5 eV. For light polarised across c, the ε₂ of the transitions between bands is already over 1 at 0.3 eV, the lowest energy that is looked at, so no onset is given. A clear window, in which it stays under 1 just above the plasmon, is looked for only where the plasmon lies under 5 eV.", "Between 0.5 and 5 eV, a small sphere of it in water absorbs with its most prominent peak at 1.60 eV, where its cross-section for each volume is 50 μm² per μm³ and ε is −3.2 + 2.6i for the polarisation that absorbs most. The sphere's plasmon needs ε₁ near −3.5 and a small ε₂.", "From 7.21 eV to 8 eV, the highest that is looked at, ε₁ is negative for one polarisation and positive for another, and that is the widest of several such stretches. But to count as hyperbolic it has to be larger in size than ε₂ in both, and no such range is 0.05 eV wide. Within that stretch it comes nearest at 7.48 eV, where ε is −0.40 + 6.3i across c and 0.41 + 6.4i along c.", "These are the figures of the magnetic order that is given, and can change much with that order. The plasma energy and colour can be far off if the moments are false. r²SCAN+rVV10 misplaces the f levels of Eu and Gd, so the transitions from or to them are unreliable.", "The remaining notes are on the crystal's structure and ground state.", "The magnetic order is undecided, since the lowest states are too close to rank with confidence.", "r²SCAN+rVV10 can choose the wrong magnetic order in a metal."]}, "run_times": {"this_property": ["r²SCAN+rVV10 single point with independent-particle optics (4 atoms, 2,048 k-points, 88 bands, k·p interpolation between the k-points, spin-polarised): 81 s on 16 vCPUs (Intel Xeon)."]}}